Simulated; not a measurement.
{"formula": "TlY(SO4)2", "space_group": "P-3m1", "property": "refractive index and optical absorption", "method": {"name": "r²SCAN by independent particles, moved to HSE06's gap, without excitons, local fields, phonons or spin–orbit coupling", "program": "dft", "known_error": "In our tests on 54 crystals with direct gaps over 1.2 eV, it missed the refractive index measured below the gap by 3% on average, while Abbe numbers were about a quarter too high, and absorption near the edge was often only half the measured."}, "notes": ["If p, d or f levels of Tl form a band edge, spin–orbit coupling mixes them, which can brighten a weak or forbidden transition, though not one that parity forbids, and can shrink the spread between polarisations.", "The onsets share the error of HSE06's gap. In our tests on 56 compounds of Tl, Pb or Bi, HSE06 without spin–orbit coupling missed the measured gap by 0.5 eV on average, and was usually too wide.", "The remaining notes are on the crystal's structure and ground state.", "The gap in r²SCAN is typically 20 to 30% too narrow, by our tests.", "With spin–orbit coupling a gap in r²SCAN is usually too narrow, so it needn't be nearer the real one than the gap without."], "caution": "Some of these results are doubtful; see the notes after them.", "structure": {"cell": {"a": 5.437, "c": 8.027}, "sites": [["Tl", "1a", 0, 0, 0], ["Y", "1b", 0, 0, 0.5], ["S", "2d", "1/3", "2/3", 0.2627], ["O", "2d", "1/3", "2/3", 0.0826], ["O", "6i", 0.186, 0.814, 0.3293]], "relaxed_in": "r²SCAN", "starting_structure": "a calculated one, made by putting other elements into a structure from the Materials Project or the Crystallography Open Database and relaxing it with the learned potential PET-OMat"}, "values": {"refractive_index_at_long_wavelengths": 1.62, "electronic_permittivity": 2.63, "refractive_index_at_589_nm": 1.64, "refractive_index_at_589_nm_by_polarisation": {"across c": 1.63, "along c": 1.65}, "birefringence_at_long_wavelengths": 0.02, "birefringence_at_589_nm": 0.02, "abbe_number": 54, "onset_of_direct_absorption_at_1_per_μm_eV": 6.92, "onset_above_band_gap_eV": 0.29, "onset_of_direct_absorption_at_10_per_μm_eV": 7.43, "direct_absorption_at_589_nm_per_μm": 0, "efficiency_of_an_ideal_solar_cell_0.5_μm_thick_by_direct_absorption_percent": 0.0}, "ground_state": {"method": "r²SCAN", "program": "dft", "energy_above_hull_meV_per_atom": 23, "magnetic_order": "none"}, "notes_on_the_results": {"notes": ["Every transition is moved up by 1.12 eV, which makes the least direct gap 6.65 eV, as in HSE06. That is also its band gap, to within 0.02 eV.", "The transition across r²SCAN's least direct gap, at A, is forbidden or nearly so: its Kane energy 2|p|²/m is under 0.01 eV. The first transition at that point whose mean Kane energy is 1 eV or more lies 0.24 eV higher.", "Some polarisation reaches 1 per μm at 6.90 eV, and at 7.38 eV all of them do, a spread of 0.48 eV. By axis, it is first reached at 6.90 eV across c and 7.38 eV along c.", "Up to 14 eV, the mean ε₂, smoothed by 0.1 eV, has 5 peaks, of which the lowest in energy and the most prominent are 3.7 at 8.3 eV, 3.8 at 8.7 eV, 2.7 at 10.5 eV and 3.2 at 12.0 eV.", "Spin–orbit coupling, which is left out, narrows the least direct gap by 0.30 eV, and may move the onsets by as much.", "The remaining notes are on the crystal's structure and ground state.", "The crystal lies 23 meV per atom above another structure of this formula, one built by analogy with a form of TlBiS₂O₈, in space group C2/c."]}, "run_times": {"this_property": ["HSE06 single point with band energies (12 atoms, 36 k-points, bands at 3 k-points): 13 s on 16 vCPUs (Intel Xeon Platinum 8488C).", "r²SCAN single point with independent-particle optics (12 atoms, 100 k-points, 92 bands, k·p interpolation between the k-points): 24 s on 4 vCPUs (AMD EPYC).", "r²SCAN single point with independent-particle optics (12 atoms, 100 k-points, 1 k-point for the optics, 33 empty bands): 7 s on 4 vCPUs (AMD EPYC).", "Together these used 5.5 vCPU-minutes."]}}